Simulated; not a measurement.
{"formula": "Cs2CaZnAs2", "space_group": "Ibam", "property": "spin–orbit splittings at the band edges", "method": {"name": "r²SCAN with spin–orbit coupling", "program": "dft", "known_error": "In our tests on 11 semiconductors with no atom heavier than tellurium, r²SCAN's split-off energies were typically 5% under the measured ones (in Carrier and Wei, arXiv:cond-mat/0403409), while its gaps are usually too narrow, and its spin splittings have had only one test against measurement (Sakano et al., arXiv:1205.3005)."}, "notes": ["The bands, and so the gap, were made self-consistent with spin–orbit coupling, with no atom moved.", "The crystal has an inversion, which with time reversal keeps every level twofold, so no band's spins are split.", "Coordinates of k are in the reciprocal axes of the conventional cell.", "The remaining notes are on the crystal's structure and ground state.", "The gap in r²SCAN+rVV10 is typically 20 to 30% too narrow, by our tests."], "structure": {"cell": {"a": 6.769, "b": 16.351, "c": 6.856}, "sites": [["Cs", "8j", 0.2363, 0.32, 0], ["Ca", "4a", 0, 0, 0.25], ["Zn", "4b", 0.5, 0, 0.25], ["As", "8j", 0.2188, 0.5829, 0]], "relaxed_in": "r²SCAN+rVV10", "starting_structure": "a calculated one from the Alexandria database"}, "values": {"r²SCAN_gap_without_the_coupling_eV": 1.26, "r²SCAN_gap_with_the_coupling_eV": 1.25, "valence_top_at": "near k = (0.48, 0.02, 0.17)", "conduction_bottom_at": "Γ", "valence_spin_splitting_meV": 0, "valence_spin_splitting_coefficient_α_eV_Å": 0, "conduction_spin_splitting_meV": 0, "conduction_spin_splitting_coefficient_α_eV_Å": 0}, "ground_state": {"method": "r²SCAN+rVV10", "program": "dft", "energy_above_hull_meV_per_atom": 31, "magnetic_order": "none"}, "notes_on_the_results": {"notes": ["Without the coupling, neither edge is a threefold level that lies clear of the other bands, so no split-off energy is given."]}, "run_times": {"this_property": ["r²SCAN single point, 2 runs (12 atoms): 21 s (32 k-points) and 43 s (120 k-points) on 4 vCPUs (Intel Xeon).", "r²SCAN single point with band energies (12 atoms, 32 k-points, bands at 61 k-points): 27 s on 16 vCPUs (Intel Xeon).", "r²SCAN single point with band energies (12 atoms, 32 k-points, bands at 14 k-points): 27 s on 4 vCPUs (Intel Xeon).", "r²SCAN+SOC single point with band energies (12 atoms, 32 k-points, with a search for the band edges over many further k-points): 34 s on 16 vCPUs (Intel Xeon).", "Together these used 22 vCPU-minutes."]}}